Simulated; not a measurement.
{"formula": "Rb2GaF5", "space_group": "P4/mmm", "property": "relaxed structure and formation energy", "method": {"name": "r²SCAN", "program": "dft", "known_error": "On oxides and halides in our tests, it missed measured formation enthalpies by 0.07 eV per atom and volumes by 1% on average. Its competing phases and elements may have used any of our builds. Put on one zero, their energies agreed within 0.13 meV per atom in nine of ten, but about one magnetic run in fifty ended in another state."}, "notes": ["A learned potential took the relaxation's first steps, and DFT finished it. No distortion of lower symmetry was looked for, except any that an order of spins or orbitals brings, so the crystal may be unstable against one.", "The hull is built from a list of measured and predicted phases of these elements, in the same method. Most of those were relaxed by a learned potential and then loosely by DFT, which in a few left the potential's cell as it was.", "A label such as F1 counts that element's sites, in the structure's order.", "The formation energy is relative to bcc Rb, α-Ga and F₂ molecules.", "The gap of a halide in r²SCAN is typically 25 to 35% too narrow, by our tests."], "structure": {"cell": {"a": 6.188, "c": 3.912}, "sites": [["Rb", "2e", 0, 0.5, 0.5], ["Ga", "1a", 0, 0, 0], ["F", "1b", 0, 0, 0.5], ["F", "4j", 0.2136, 0.2136, 0]], "relaxed_in": "r²SCAN", "before_relaxation": {"source": "a calculated one, made by putting other elements into a structure from the Materials Project or the Crystallography Open Database and relaxing it with the learned potential PET-OMat", "space_group": "P4/mmm", "cell": {"a": 6.3, "c": 4.012}, "sites": [["Rb", "2e", 0, 0.5, 0.5], ["Ga", "1a", 0, 0, 0], ["F", "1b", 0, 0, 0.5], ["F", "4j", 0.2134, 0.2134, 0]]}}, "values": {"formation_energy_eV_per_atom": -3.048, "energy_above_hull_meV_per_atom": 8, "cohesive_energy_eV_per_atom": 4.14, "band_gap_eV": 6.66, "gap_is_direct": false, "least_direct_gap_eV": 6.69, "density_g_per_cm3": 3.72, "volume_Å3_per_atom": 18.72, "magnetic_order": "none", "dimensions_of_bonding": 3, "is_polar": false, "nearest_neighbours_Å": {"Ga–F": 1.87, "Rb–F": 2.95}, "neighbours": {"Rb": "10 F (8 at 2.95 and 2 at 3.09 Å)", "Ga": "6 F (4 at 1.87 and 2 at 1.96 Å) [GaF₆ octahedron]", "F1": "2 Ga at 1.96 Å (180° apart) and 4 Rb at 3.09 Å", "F2": "1 Ga at 1.87 Å and 4 Rb at 2.95 Å"}, "shortest_distances_of_other_pairs_Å": {"Rb–Ga": 3.66, "Rb–Rb": 3.91, "Ga–Ga": 3.91}, "lowest_mixture_of_other_formulas": [{"formula": "Rb3GaF6", "space_group": "I4/m", "share_of_atoms": 0.625, "formation_energy_eV_per_atom": -3.048, "structure_is_by_analogy": true}, {"formula": "RbGaF4", "space_group": "Pmmn", "share_of_atoms": 0.375, "formation_energy_eV_per_atom": -3.024, "structure_is_by_analogy": true}], "energy_above_that_mixture_meV_per_atom": -9}, "notes_on_the_results": {"notes": ["Through its 6 F, Ga shares corners with 2 Ga (Ga–F–Ga 180°). That count leaves out Rb.", "The crystal lies 8 meV per atom above another structure of this formula, one built by analogy with a form of Rb₂CrF₅, in space group Pnma. That structure has a formation energy of −3.056 eV per atom and 16.0 Å³ per atom, and is listed with 32 atoms in its primitive cell. On its own mesh of k-points, that structure's gap is 6.7 eV in r²SCAN.", "The relaxed crystal is itself among the listed phases, one from Alexandria.", "No moments survive from a start with parallel spins.", "The band gap is indirect, from Z to Γ. The least direct gap lies at Γ."]}, "run_times": {"relaxation_and_ground_state": ["The learned potential PET-MAD, first guess at the structure, which DFT may not use (8 atoms): 11 s on 4 vCPUs (Intel Xeon).", "r²SCAN single point, 2 runs (8 atoms): 5 s (72 k-points, spin-polarised) and 8 s (250 k-points) on 4 vCPUs (AMD EPYC).", "r²SCAN relaxation (8 atoms, 72 k-points, 5 steps): 9 s on 4 vCPUs (AMD EPYC).", "r²SCAN single point with band energies, 2 runs (8 atoms, 72 k-points): 6 s (bands at 12 k-points) and 9 s (bands at 67 k-points) on 4 vCPUs (AMD EPYC).", "Together these used 3.2 vCPU-minutes."]}}